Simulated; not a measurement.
{"formula": "InSb", "space_group": "F-43m", "property": "a dopant's or impurity's charge states, levels and formation energy", "of": {"defect": "interstitial Cl"}, "series": ["Guests between the atoms in InSb (F-43m)", "Cl between the atoms in different crystals"], "results": {"r²SCAN+rVV10": {"method": {"name": "r²SCAN+rVV10 supercell at one k-point, searched from several starting structures in PBEsol, corrected for its size, and set against HSE06's band edges, with the energies of the states that are stable or nearly so from a larger supercell of 128 atoms at four k-points", "program": "VASP 6.6.1 for the supercells and the alignment of the band edges, and our DFT code for the host's permittivities, gap in HSE06 and competing phases, with our own scripts for the search, the relaxations and the size correction", "known_error": "As it's run here, against 10 measured levels of interstitials (all in Si or Ge), this method was 0.08 eV off on average, or 7% of the gap (18% at worst), where guessing mid-gap is 27% off. Any that it didn't find in the gap (2) count as at its edge. That passed our mark. For impurities of all sorts it missed our pass mark in Ge, since it lacked over a fifth of the levels and it often mistook the change from one guest to another: 29 levels were 24% of the gap off on average, and mostly too high. The tests of the method as it's run here weren't blind: the calculation, and our rules for which values count, were refined after results on those cases had been seen, though nothing was fitted to them. Formation energies were checked only for 8 interstitial 3d metals in Si, and were 0.43 eV (16%) from measured ones on average, and mostly too low.", "formation_energies": "They are VASP's, all lowered by 0.04 eV, which is our DFT code's difference from it on single points at a charge of +1, each with its own elements. That is because VASP's PAW files here are lighter."}, "values": {"host_band_gap_in_HSE06_eV": 0.36, "stable_charges": [1, 0], "transition_levels": [{"charges": "+1/0", "rests_on": "a hydrogen-like model with r²SCAN's band mass", "above_valence_band_eV": 0.36, "below_conduction_band_eV": 0.0, "kind": "shallow donor"}], "formation_energy_with_fermi_level_at_valence_band_top_eV": {"+1": 1.47, "0": 1.83}, "formation_energy_with_fermi_level_in_mid_gap_eV": 1.65, "growth_for_these_energies": {"favours_the_defect": "most", "chemical_potentials_from_elements_at_0_K_eV": {"Cl": -1.81}, "in_equilibrium_with": ["elemental Sb", "solid InCl₃ (structure by analogy)"]}}, "bader_charges": {"method": "Bader's partition of r²SCAN+rVV10's density in our DFT code, on VASP's structures and spins, in units of e. They are usually much smaller than formal charges.", "by_the_cell's_charge": {"+1": {"guest": -0.68, "nearest_neighbours": [{"element": "In", "count": 1, "mean_charge": 0.69, "in_the_perfect_crystal": 0.53}, {"element": "Sb", "count": 1, "mean_charge": -0.11, "in_the_perfect_crystal": -0.53}]}}}, "second_code": {"method": "Our DFT code repeated the stable states in r²SCAN+rVV10 as single points on VASP's structures and spins, with its own PAW files and its own energies of the elements. It then searched each for a lower electronic state, with the spin free and the atoms held. The structures, the band edges, any change in a larger supercell and any hydrogen-like estimate are taken from the first calculation, so those aren't checked.", "formation_energy_from_the_elements_in_mid_gap": {"VASP_eV": -0.11, "dft_eV": -0.16, "difference_as_percent": -39.5}, "search_by_charge": {"+1": "It found no state more than 0.05 eV lower."}}}, "HSE06": {"method": {"name": "HSE06 supercell at one k-point, with the atoms relaxed from where r²SCAN+rVV10 left them after a search in PBEsol, and corrected for its size, with r²SCAN+rVV10's changes of energy in a larger supercell of 128 atoms at four k-points", "program": "Our DFT code, after the semilocal runs in VASP 6.6.1, with our own scripts for the search, the relaxations and the size correction", "known_error": "As it's run here, against 9 measured levels of interstitials (all in Si or Ge), this method was 0.13 eV off on average, or 12% of the gap (28% at worst), where guessing mid-gap is 26% off. Any that it didn't find in the gap (2) count as at its edge. That missed our pass mark, since it lacked over a fifth of the levels. It gave no value for 1 more. For impurities of all sorts it missed our pass mark in Ge, since it lacked over a fifth of the levels and it often mistook the change from one guest to another: 30 levels were 24% of the gap off on average, and mostly too high. The tests of the method as it's run here weren't blind: the calculation, and our rules for which values count, were refined after results on those cases had been seen, though nothing was fitted to them."}, "values": {"host_band_gap_eV": 0.36, "stable_charges": [1, 0], "transition_levels": [{"charges": "+1/0", "rests_on": "a hydrogen-like model with r²SCAN's band mass", "above_valence_band_eV": 0.36, "below_conduction_band_eV": 0.0, "kind": "shallow donor"}]}}, "DD-RSH-CAM": {"method": {"name": "DD-RSH-CAM supercell at one k-point, with the atoms relaxed from where r²SCAN+rVV10 left them after a search in PBEsol, and corrected for its size, with r²SCAN+rVV10's changes of energy in a larger supercell of 128 atoms at four k-points", "program": "Our DFT code, after the semilocal runs in VASP 6.6.1, with our own scripts for the search, the relaxations and the size correction", "known_error": "As it's run here, against 9 measured levels of interstitials (all in Si or Ge), this method was 0.23 eV off on average, or 20% of the gap (54% at worst), and mostly too high, where guessing mid-gap is 26% off. Any that it didn't find in the gap (2) count as at its edge. That missed our pass mark, since it lacked over a fifth of the levels. It gave no value for 1 more. For impurities of all sorts it missed our pass mark in Ge, since it lacked over a fifth of the levels and it often mistook the change from one guest to another: 30 levels were 23% of the gap off on average, and mostly too high. The tests of the method as it's run here weren't blind: the calculation, and our rules for which values count, were refined after results on those cases had been seen, though nothing was fitted to them."}, "values": {"host_band_gap_eV": 0.44, "stable_charges": [1, 0], "transition_levels": [{"charges": "+1/0", "rests_on": "a hydrogen-like model with r²SCAN's band mass", "above_valence_band_eV": 0.44, "below_conduction_band_eV": 0.0, "kind": "shallow donor"}]}}}, "formation_energy_from_the_elements_in_mid_gap": {"about": "The guest comes from its element at 0 K, and any atom that it replaces returns to its own, so no compound limits their chemical potentials. The Fermi level is in the middle of HSE06's gap, and each method has its own lowest charge there. The elements have r²SCAN's structures and magnetic orders in each method, but for weak moments and moves worth under 0.05 eV, and any change that r²SCAN found in a larger supercell is added in each. Unless it's noted otherwise, the r²SCAN and rev-vdW-DF2 values are VASP's, shifted by our DFT code's difference from it on single points in r²SCAN. The HSE06 value comes from the same code and supercells as its levels, with no dispersion forces. The rev-vdW-DF2 value comes from single points in VASP on r²SCAN's structures and spins, at each charge within 0.5 eV of the lowest in r²SCAN. HSE06's and rev-vdW-DF2's formation energies haven't been checked against measurements.", "r²SCAN+rVV10": {"program": "VASP, shifted towards our DFT code", "charge": 1, "energy_eV": -0.16}, "HSE06": {"program": "our DFT code", "charge": 1, "energy_eV": 0.33, "by_charge_with_fermi_level_at_valence_band_top_eV": {"+1": 0.15}}, "rev-vdW-DF2": {"program": "VASP, shifted towards our DFT code", "charge": 1, "energy_eV": -0.22}, "agreement": {"on_the_sign": "they disagree", "spread_eV": 0.55, "spread_as_percent_of_the_mean_size": 232}}, "explaining_quantities": {"about": "These are for the first supercell, and the charges that came out stable, except those whose energy is only an estimate. Each functional relaxes from the last one's structure, and stops once it's predicted to gain under 8 meV more (16 in r²SCAN, after its first step), so distances may be a few hundredths of an Å off its own minimum, or still the last one's. One k-point can split bonds that should be equal, by as much as 6% for a soft centre in a narrow gap, and so a splitting of that size doesn't show a real distortion. A guest's move off its site may be false too. Orbitals are Kohn–Sham ones at the supercell's one k-point, which misses the band edges, and count from that functional's own valence-band top with no correction for the cell's charge, so they aren't transition levels. The nearest atoms needn't all be bonded.", "host_band_edges_on_r²SCAN+rVV10's_structure_with_the_mean_potentials_aligned": {"r²SCAN+rVV10": {"valence_band_top_eV": 0.0, "conduction_band_bottom_eV": 0.11}, "HSE06": {"valence_band_top_eV": -0.2, "conduction_band_bottom_eV": 0.16}}, "host_static_permittivity_in_HSE06_principal_values": [16.0, 16.0, 16.0], "r²SCAN+rVV10": {"moments_and_shares": "within VASP's atomic spheres", "by_charge": {"+1": {"nearest_atoms_Å": {"In": [2.52, 3.36], "Sb": [2.73, 3.33]}, "largest_move_of_a_host_atom_Å": 1.01, "the_cell's_moment_μB": 0, "highest_filled_orbital": {"eV": -0.25, "percent_on_the_guest": 1}, "lowest_empty_orbital": {"eV": 1.18, "percent_on_the_guest": 2}}}}, "HSE06": {"moments_and_shares": "Hirshfeld's and Voronoi's, in our DFT code", "by_charge": {"+1": {"nearest_atoms_Å": {"In": [2.51, 3.38], "Sb": [2.71, 3.33]}, "largest_move_of_a_host_atom_Å": 1.02, "the_cell's_moment_μB": 0, "highest_filled_orbital": {"eV": -0.3, "percent_on_the_guest": 1}, "lowest_empty_orbital": {"eV": 1.52, "percent_on_the_guest": 3}}}}, "DD-RSH-CAM": {"moments_and_shares": "Hirshfeld's and Voronoi's, in our DFT code", "by_charge": {"+1": {"nearest_atoms_Å": {"In": [2.5, 3.37], "Sb": [2.71, 3.33]}, "largest_move_of_a_host_atom_Å": 1.01, "the_cell's_moment_μB": 0, "highest_filled_orbital": {"eV": -0.28, "percent_on_the_guest": 1}, "lowest_empty_orbital": {"eV": 1.53, "percent_on_the_guest": 3}}}}}, "structure": {"host": {"relaxed_in": "r²SCAN+rVV10", "relaxed_by": "our DFT code", "cell": {"a": 6.521}, "sites": [["In", "4a", 0, 0, 0], ["Sb", "4c", 0.25, 0.25, 0.25]], "starting_structure": "a measured one from the Crystallography Open Database"}, "defect_in_r²SCAN+rVV10": {"supercell_vectors_Å": [[9.781, 0.0, -9.781], [0.0, 9.781, -9.781], [9.781, 9.781, 0.0]], "the_16_nearest_atoms_from_the_guest_by_charge_Å": {"+1": [["In", 0.92, 2.2, -0.81], ["Sb", -1.88, 0.04, 1.99], ["Sb", 2.38, 0.3, -2.3], ["In", -3.04, -1.41, -0.22], ["In", 0.34, -1.38, 3.16], ["Sb", -1.22, -2.84, -1.85], ["Sb", 1.94, -2.81, 1.3], ["In", 0.43, -1.32, -3.58], ["In", 3.68, -1.29, -0.34], ["Sb", -1.24, 3.49, -1.96], ["Sb", 2.06, 3.47, 1.36], ["In", 0.41, -4.55, -0.31], ["In", -2.81, 2.5, 2.91], ["Sb", -4.47, 0.27, -1.96], ["In", -2.81, 1.84, -3.62], ["Sb", 2.1, 0.28, 4.59]]}}}, "notes": {"on all the methods": ["Charges from +1 to −1 were calculated, in a supercell of 54 atoms whose images lie 13.8 Å apart. There, at one mean-value k-point, away from Γ, VASP relaxed 37 defect structures with PBEsol, and then, with r²SCAN+rVV10, the best at each charge that the defect held. A relaxation stops, often at its first step in the second functional, once it is predicted to gain under 4 meV more in the first or 8 meV in the second (16 after its first step), and that gain is counted. One that runs out of steps may have up to 50 meV left. The size correction (after Kumagai and Oba) uses a static permittivity of 16.0, from our DFT code's perturbation theory with HSE06. That permittivity may not be converged. Of the structures in PBEsol, 24 began from random places, at charges of +1 and −1, and one of these came to no usable end. Where PBEsol left other forms near the best there, the lowest few were relaxed in r²SCAN+rVV10 too. Last, two in PBEsol began from the best structure of a nearby charge. That stage found no clearly lower state that is counted.", "Only its likeliest places and some random ones were calculated, so a lower one may have been missed.", "A guest that takes a host atom's site, and leaves that atom between the others, can count as this defect too, but the search often misses such forms. The values aren't compared with those of the two as separate defects, which may cost less.", "With so narrow a gap in r²SCAN the bands are far from parabolic, so the band mass is rough, and so is a shallow level's depth.", "Only the nearest neighbours are listed, so longer bonds may be left out.", "Every value leaves out spin–orbit coupling.", "The host was relaxed with its symmetry kept. On a coarser k-mesh that both codes took, VASP's gap with the supercell's PAW files differs from our DFT code's in HSE06 by +0.021 eV (+5.8%), and in DD-RSH-CAM by +0.098 eV (+22.5%). The conduction-band bottom is set by our DFT code's gap, so depths below it from VASP's cells would change by as much against VASP's own.", "DD-RSH-CAM's share of exact exchange comes from the electronic permittivity in HSE06, since r²SCAN nearly closes the gap, and wasn't made self-consistent. Fitted to the screening in the random-phase approximation on r²SCAN's bands, its inverse range is 1.12 Å⁻¹.", "Spin–orbit coupling closes the host's gap in r²SCAN, or nearly does, and may invert its bands, so that gap's change may understate how far the edges move.", "The search can still miss a lower structure. In 91 settled defects of a random sample, twelve further random starting structures at each charge that they held lowered the least energy at some Fermi level by over 0.1 eV in 11, in r²SCAN's first supercell. The median of those falls was 0.4 eV (17% of the gap), and the largest 1.9 eV. Counting unstable charges too, 27 of 424 states fell by over 0.1 eV. This record's values include no such further random structures.", "To scale any error here, 0.1 eV is 28% of this crystal's gap in HSE06. The tests and other runs of ours that the methods' notes cite mostly used earlier builds of the programs."], "on r²SCAN+rVV10": ["Aligned by the mean electrostatic potential, HSE06's valence-band top lies 0.20 eV below r²SCAN+rVV10's, and its conduction-band bottom 0.05 eV above r²SCAN+rVV10's, whose gap is 0.11 eV with the supercell's settings. Spin–orbit coupling is left out, and may narrow that gap by up to a few tenths of an eV. Unless it is said below, a deep level stays put while those edges move, so its depth changes by that edge's shift.", "With r²SCAN+rVV10, VASP also relaxed the states that are stable or nearly so in a larger supercell, of 128 atoms whose images lie 18.4 Å apart, and corrected them likewise. That changed their energies by +0.43 eV at +1. In that cell they and the perfect crystal were last relaxed with four k-points in place of one, which by itself changed their energies by up to 0.18 eV. The results include those changes, while the structures are the first cell's. Any other charge takes the change of the nearest one that was repeated. Counting from the valence-band top, the first cell alone gave (+1/0) shallow, under 0.01 eV from the conduction-band bottom by a hydrogen-like model. A still larger cell might move the formation energy by up to as much again, either way.", "The level (+1/0) is shallow: no deeper state of its electron was found by a search that began in PBEsol, and a hydrogen-like model with a calculated band mass of 0.045 free-electron masses binds it by under 0.01 eV. No negative state was found to be stable in the gap (though the crossing (+1/−1) lies only 0.19 eV inside the conduction band).", "At a charge of +1, it has 1 In at 2.52 Å and 1 Sb at 2.73 Å, and one Sb atom has moved 1.0 Å away from it, and two Sb have formed a bond of 3.18 Å.", "At a charge of −1 it or the atoms near it can rearrange, but the best such structure that was found misses being stable by 0.37 eV where it comes nearest: it has 4 In at 2.77 to 2.83 Å and 6 Sb at 3.34 Å.", "From its element at 0 K, whatever else that would form, it costs 1.81 eV less.", "Cl₂ is taken as no richer than at 1000 K and 1 bar, and all else is at 0 K.", "The chemical potentials rest on energies at 0 K in r²SCAN+rVV10, by our DFT code, of the elements, the host and any competing phases, each relaxed within its symmetry and searched for lower magnetic states in small cells. Those phases were picked from lists of known and predicted crystals by earlier calculations and learned potentials' estimates, so one may have been missed. Unmeasured cells that seem to be only the host with a little of the guest weren't counted.", "The potentials depend on a compound of which our lists have no measured structure. If it isn't really so stable, the defect would usually cost less."], "on HSE06": ["Our DFT code then relaxed the perfect cell and three of the defect's structures in HSE06, on the same lattice but without dispersion forces. The perfect cell's atoms hardly moved. The valence-band top is the perfect cell's highest level, moved by HSE06's step from its k-point to the true top, and the gap of 0.4 eV is HSE06's by our DFT code. Spin–orbit coupling is left out, and may narrow that gap by up to a few tenths of an eV.", "At each structure's end our DFT code searched for a lower electronic state, with the net spin free. The atoms were held in that search, so it can miss a state that is lower only once they have moved. For the states that count it found none more than 0.03 eV lower.", "With r²SCAN+rVV10, VASP also relaxed the states that are stable or nearly so in a larger supercell, of 128 atoms whose images lie 18.4 Å apart, and corrected them likewise. That changed their energies by +0.43 eV at +1. In that cell they and the perfect crystal were last relaxed with four k-points in place of one, which by itself changed their energies by up to 0.18 eV. HSE06 wasn't run in that cell, and its energies at those charges are given the same changes. Any other charge takes the change of the nearest one that was repeated.", "As the Fermi level rises through the gap, the defect's charge goes from +1 to 0. (+1/0) is shallow: no deeper state of its electron was found, and a hydrogen-like model with a calculated band mass of 0.045 free-electron masses binds it by under 0.01 eV. No negative state was found to be stable in the gap (though the crossing (+1/−1) lies only 0.16 eV inside the conduction band).", "Counting from the valence-band top, the study from r²SCAN+rVV10's energies, in the same gap, has (+1/0) shallow, under 0.01 eV from the conduction-band bottom by a hydrogen-like model.", "At a charge of +1, it has 1 In at 2.51 Å and 1 Sb at 2.71 Å, and one Sb atom has moved 1.0 Å away from it, and two Sb have formed a bond of 3.19 Å.", "At a charge of −1 it can rearrange, but the best such structure that was found misses being stable by 0.33 eV where it comes nearest: it has 4 In at 2.77 to 2.83 Å and 6 Sb at 3.34 Å.", "In HSE06 some of the charge is in a band at a charge of 0, so that state is left out.", "The defect's own relaxation in HSE06 gained 0.02 eV at +1 and 0.00 eV at −1.", "These further numbers aren't settled. A state at a charge of 0 isn't counted, since some of the charge is in a band. If it is counted, then by HSE06's own states, at +1, 0 and −1, (+1/0) lies 0.65 eV inside the conduction band. The energy of so spread a hole depends on the cell. At its one k-point, the perfect crystal's highest filled level lies 0.17 eV below the valence-band top, and the hole gains up to 0.07 eV by exchange with itself.", "A shallow level's depth isn't the hybrid's own, since the model takes the mass and permittivity that the study in r²SCAN used."], "on DD-RSH-CAM": ["Our DFT code then relaxed the perfect cell and three of the defect's structures in DD-RSH-CAM, on the same lattice but without dispersion forces. The perfect cell's atoms hardly moved. The valence-band top is the perfect cell's highest level, moved by DD-RSH-CAM's step from its k-point to the true top, and the gap of 0.4 eV is DD-RSH-CAM's by our DFT code. Spin–orbit coupling is left out, and may narrow that gap by up to a few tenths of an eV. DD-RSH-CAM's share of exact exchange falls from 100% at short range to 7% at long range, which is the inverse of the crystal's electronic permittivity, and is half way between at 0.4 Å.", "At each structure's end our DFT code searched for a lower electronic state, with the net spin free. The atoms were held in that search, so it can miss a state that is lower only once they have moved. For the states that count it found none more than 0.03 eV lower.", "With r²SCAN+rVV10, VASP also relaxed the states that are stable or nearly so in a larger supercell, of 128 atoms whose images lie 18.4 Å apart, and corrected them likewise. That changed their energies by +0.43 eV at +1. In that cell they and the perfect crystal were last relaxed with four k-points in place of one, which by itself changed their energies by up to 0.18 eV. DD-RSH-CAM wasn't run in that cell, and its energies at those charges are given the same changes. Any other charge takes the change of the nearest one that was repeated.", "As the Fermi level rises through the gap, the defect's charge goes from +1 to 0. (+1/0) is shallow: no deeper state of its electron was found, and a hydrogen-like model with a calculated band mass of 0.045 free-electron masses binds it by under 0.01 eV. No negative state was found to be stable in the gap (though the crossing (+1/−1) lies only 0.07 eV inside the conduction band).", "Counting from the valence-band top, the study from r²SCAN+rVV10's energies, in HSE06's gap of 0.4 eV, has (+1/0) shallow, under 0.01 eV from the conduction-band bottom by a hydrogen-like model.", "At a charge of +1, it has 1 In at 2.50 Å and 1 Sb at 2.71 Å, and one Sb atom has moved 1.0 Å away from it, and two Sb have formed a bond of 3.18 Å.", "At a charge of −1 it can rearrange, but the best such structure that was found misses being stable by 0.15 eV where it comes nearest: it has 4 In at 2.77 to 2.83 Å and 6 Sb at 3.34 Å.", "In DD-RSH-CAM some of the charge is in a band at a charge of 0, so that state is left out.", "The defect's own relaxation in DD-RSH-CAM gained 0.01 eV at +1 and 0.00 eV at −1.", "These further numbers aren't settled. A state at a charge of 0 isn't counted, since some of the charge is in a band. If it is counted, then by DD-RSH-CAM's own states, at +1, 0 and −1, (+1/0) lies 0.49 eV inside the conduction band. The energy of so spread a hole depends on the cell. At its one k-point, the perfect crystal's highest filled level lies 0.15 eV below the valence-band top, and the hole gains up to 0.11 eV by exchange with itself.", "A shallow level's depth isn't the hybrid's own, since the model takes the mass and permittivity that the study in r²SCAN used."]}, "run_times": ["HSE06 single point, with a search for lower states, in our DFT code (54 atoms): 318 s on 8 vCPUs (AMD EPYC).", "HSE06 relaxation, with a search for lower states, in our DFT code, 4 runs (54 to 55 atoms): 231 to 944 s each on 8 vCPUs (AMD EPYC, Intel Xeon).", "HSE06 band edges of the host in our DFT code (2 atoms): 9 s on 16 vCPUs (Intel Xeon).", "DD-RSH-CAM single point, with a search for lower states, in our DFT code (54 atoms): 512 s on 8 vCPUs (AMD EPYC).", "DD-RSH-CAM relaxation, with a search for lower states, in our DFT code, 4 runs (54 to 55 atoms): 279 to 1,490 s each on 8 vCPUs (AMD EPYC, Intel Xeon).", "DD-RSH-CAM band edges of the host in our DFT code (2 atoms): 11 s on 16 vCPUs (Intel Xeon).", "HSE06 single point of a reference in our DFT code (2 atoms): 5 s on 8 vCPUs (AMD EPYC).", "r²SCAN+rVV10 single point, with a search for lower states, in our DFT code, 2 runs (54 to 55 atoms): 46 to 55 s each on 8 vCPUs (AMD EPYC).", "r²SCAN+rVV10 single point of a reference in our DFT code (2 atoms): 5 s on 8 vCPUs (Intel Xeon)."]}